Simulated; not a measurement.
{"formula": "InAlF4", "space_group": "C2/c", "property": "Seebeck coefficient against doping and temperature", "of": {"carriers": "electrons"}, "method": {"name": "Boltzmann equation at a constant relaxation time, on HSE06's bands with spin–orbit coupling, as our own script fitted them to its levels and r²SCAN's", "program": "The DFT code and BoltzTraP2 26.3.1", "known_error": "In our only tests with gaps over 1 eV in r²SCAN, on three oxides and TiCoSb, whose gaps reach 2.2 eV, it fell short of all 14 measured coefficients, typically by a third."}, "notes": ["BoltzTraP2 interpolated the bands from 598 k-points that symmetry leaves distinct, and misses further points near the edges by about 3 meV.", "Each mass is that of one parabolic band with as many electrons and the same conductivity or Seebeck coefficient.", "While one sign of carrier conducts, the coefficient depends on how the relaxation time changes with energy, and not on its length. The second set of values has scattering in proportion to the density of states, which in doped crystals missed measurements by more, nearly always falling short, and sometimes had the wrong sign.", "The highest power factor is sought among the dopings of 10¹⁷ to 10²¹ per cm³ that give the coefficient the carriers' own sign, and leave the Fermi level within 0.5 eV of the gap.", "Doping only moves the Fermi level in the static crystal's bands, which is crude at 10²¹ per cm³. Phonon drag and polarons are left out, and whether the crystal can be so doped or so heated isn't calculated.", "The remaining notes are on the crystal's structure and ground state.", "The gap of a halide in r²SCAN is typically 25 to 35% too narrow, by our tests."], "caution": "Some of these results are doubtful; see the notes after them.", "values": {"net_doping_per_cm3": [1e+18, 1e+19, 1e+20, 1e+21], "seebeck_coefficient_microvolt_per_K": {"300 K": [-618, -420, -222, -47], "600 K": [-678, -479, -281, -95], "900 K": [-716, -518, -320, -130]}, "seebeck_coefficient_with_scattering_by_density_of_states_microvolt_per_K": {"300 K": [-609, -411, -216, -47], "600 K": [-673, -475, -277, -88], "900 K": [-708, -509, -311, -118]}, "seebeck_coefficient_by_axis_microvolt_per_K": {"best conducting": {"300 K": [-616, -418, -219, -44], "600 K": [-674, -476, -277, -95], "900 K": [-714, -516, -318, -131]}, "second": {"300 K": [-623, -424, -227, -51], "600 K": [-683, -485, -287, -96], "900 K": [-720, -521, -323, -130]}, "third": {"300 K": [-598, -400, -206, -29], "600 K": [-656, -458, -259, -59], "900 K": [-688, -490, -291, -99]}}, "conductivity_over_relaxation_time_1e18_per_ohm_m_s": {"300 K": [0.036, 0.36, 3.6, 32], "600 K": [0.034, 0.34, 3.4, 32], "900 K": [0.033, 0.33, 3.3, 32]}, "conductivity_over_relaxation_time_by_axis_1e18_per_ohm_m_s": {"best conducting": {"300 K": [0.063, 0.63, 6.3, 52], "600 K": [0.059, 0.59, 5.8, 53], "900 K": [0.056, 0.56, 5.6, 53]}, "second": {"300 K": [0.043, 0.43, 4.3, 43], "600 K": [0.043, 0.43, 4.3, 42], "900 K": [0.043, 0.43, 4.3, 42]}, "third": {"300 K": [0.0009, 0.0089, 0.084, 0.62], "600 K": [0.00073, 0.0073, 0.071, 0.54], "900 K": [0.00063, 0.0063, 0.062, 0.49]}}, "fermi_level_above_the_conduction_band_bottom_eV": {"300 K": [-0.13, -0.07, 0.0, 0.14], "600 K": [-0.3, -0.18, -0.06, 0.14], "900 K": [-0.49, -0.31, -0.12, 0.12]}, "conductivity_mass_in_electron_masses": {"300 K": [0.79, 0.79, 0.79, 0.89], "600 K": [0.83, 0.83, 0.83, 0.89], "900 K": [0.85, 0.85, 0.86, 0.88]}, "seebeck_mass_in_electron_masses": {"300 K": [2.6, 2.6, 2.5, 1.6], "600 K": [2.1, 2.1, 2.0, 1.7], "900 K": [1.9, 1.9, 1.8, 1.7]}, "highest_power_factor_over_relaxation_time_1e10_W_per_m_K2_s": {"300 K": 19, "600 K": 36, "900 K": 56}, "doping_at_that_power_factor_per_cm3": {"300 K": 2e+20, "600 K": 4e+20, "900 K": 7e+20}, "seebeck_coefficient_at_that_power_factor_microvolt_per_K": {"300 K": -170, "600 K": -170, "900 K": -159}, "gap_of_these_bands_eV": 3.18}, "structure": {"cell": {"a": 13.576, "b": 4.956, "c": 5.133, "beta": 111.31}, "sites": [["In", "4e", 0, 0.2401, 0.25], ["Al", "4c", 0.25, 0.25, 0], ["F", "8f", 0.1158, 0.3527, 0.8809], ["F", "8f", 0.219, 0.0267, 0.6956]], "relaxed_in": "r²SCAN", "starting_structure": "a calculated one from the Alexandria database"}, "ground_state": {"method": "r²SCAN", "program": "dft", "energy_above_hull_meV_per_atom": 22, "magnetic_order": "none"}, "notes_on_the_results": {"notes": ["The bands are r²SCAN's, corrected by a fit to HSE06's own levels at 44 k-points. Near the edges the fit misses a point that is left out of it by about 1 meV, on average.", "The bands have a gap of 3.18 eV, against a gap of 2.77 eV in r²SCAN with spin–orbit coupling.", "Within 0.3 eV of their bottom, the conduction bands have minima at a point near k = (0.43, 0.52, −0.39) (2 valleys) and at a point near k = (0.08, 0.49, −0.5) (2 valleys, 0.18 eV higher). Here k is in the reciprocal axes of the conventional cell. Valleys with a barrier of under 15 meV between them count as one.", "The values without an axis are for grains of all orientations side by side. In so low a symmetry the axes are the conductivity's principal ones, which are found anew at each doping and temperature. It can conduct under 5% as well along the third as it does at best, so the coefficient there is of little use."]}, "run_times": {"this_property": ["r²SCAN+SOC single point with band energies, 7 runs (12 atoms, 60 k-points): from 7 s (bands at 5 k-points) to 36 s (bands at 151 k-points) on 16 vCPUs (Intel Xeon), summing to 2.5 min.", "Gaussian-process model of a hybrid's correction to the bands, 3 runs: 1 s each on 4 vCPUs (Intel Xeon), summing to 3 s.", "HSE06+SOC single point with band energies, 2 runs (12 atoms, 36 k-points, light settings): 43 s (bands at 18 k-points) and 72 s (bands at 13 k-points) on 16 vCPUs (Intel Xeon).", "BoltzTraP2, band interpolation and Boltzmann transport (12 atoms, 3 bands, 598 irreducible k-points): 6 s on 4 vCPUs (Intel Xeon).", "BoltzTraP2, band interpolation and search for valleys (12 atoms, 3 bands, 598 irreducible k-points): 5 s on 4 vCPUs (Intel Xeon).", "Together these used 72 vCPU-minutes."]}}